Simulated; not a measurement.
{"formula": "YSi", "space_group": "Cmcm", "property": "relaxed structure and ground state", "method": {"name": "HSEsol", "program": "dft", "in_general": "The crystal is relaxed with density functional theory in a plane-wave PAW code, using HSEsol, a hybrid of PBEsol with a quarter of exact exchange at short range, with spin. DFT starts from a learned potential's guess (PET-MAD or PET-OMat) where that lies near the starting structure, and from the starting structure too where the guess goes far. A few collinear magnetic orders are tried wherever a moment survives, and the relaxation keeps the starting symmetry unless such an order lowers it. All this is at 0 K, for perfectly ordered crystals, without zero-point energy, spin–orbit coupling, a Hubbard U or long-range dispersion forces. Here r²SCAN relaxes each crystal first and searches its magnetic orders. HSEsol then relaxes it again on a coarser k-mesh, and its energy is corrected to the usual mesh by the change that r²SCAN shows between the two. In HSE06, where we tested it, that leaves an error of about 2 meV per atom in an insulator, and up to 20 in a metal. Where both functionals give a crystal no moments and a gap of over 0.15 eV, and r²SCAN shows that the coarser mesh displaces its structure, that is corrected in the same way.", "caveats": ["HSEsol keeps HSE06's screening length, which HSE06's authors chose partly by its agreement with 13 solids' measured band gaps."]}, "notes": ["HSEsol began from r²SCAN's result, and ran on a coarser k-mesh. Its energy is corrected to the usual mesh by the change that r²SCAN shows between the two, which in a metal leaves it uncertain by 5 to 20 meV per atom."], "structure": {"cell": {"a": 4.246, "b": 10.473, "c": 3.793}, "sites": [["Y", "4c", 0, 0.1404, 0.25], ["Si", "4c", 0, 0.4242, 0.25]], "relaxed_in": "HSEsol", "starting_structure": "a calculated one from the Materials Project", "before_relaxation": {"space_group": "Cmcm", "cell": {"a": 4.287, "b": 10.568, "c": 3.834}, "sites": [["Y", "4c", 0, 0.1406, 0.25], ["Si", "4c", 0, 0.4245, 0.25]]}}, "values": {"volume_Å3_per_atom": 21.08, "density_g_per_cm3": 4.61, "formation_energy_eV_per_atom": -0.961, "band_gap_eV": 0.0, "magnetic_order": "none"}, "notes_on_the_results": {"notes": ["Relaxed YSi: space group Cmcm, 4 atoms in the primitive cell, 21.08 Å³ per atom, 4.61 g/cm³", "Neighbours: Y has 7 Si (4 at 2.93, 1 at 2.97 and 2 at 3.10 Å) and 6 Y (2 at 3.50 and 4 at 3.66 Å). Si has 2 Si at 2.47 Å (100° apart) and 7 Y (4 at 2.93, 1 at 2.97 and 2 at 3.10 Å).", "Formation energy: −0.961 eV per atom, from hcp Y (space group P6_3/mmc, ferromagnetic in the lowest state that our search found in HSEsol, unlike the real metal) and Si (space group Fd-3m).", "Magnetism: no moments. No lower state with moments came from a search in r²SCAN.", "r²SCAN had relaxed the crystal to 21.73 Å³ per atom.", "Band gap (HSEsol): none, so it is a metal."]}, "run_times": {"this_calculation": ["r²SCAN single point, 12 runs: from 2 s (4 atoms, 120 k-points, spin-polarised) to 20 s (8 atoms, 210 k-points, spin-polarised, light settings) on 4 vCPUs, summing to 85 s.", "r²SCAN single point, 2 runs (8 atoms, spin-polarised, light settings): 5 s (256 k-points) and 7 s (192 k-points) on 16 vCPUs (AMD EPYC).", "r²SCAN relaxation (4 atoms, 448 k-points, 5 steps): 7 s on 4 vCPUs (Intel Xeon 6975P-C).", "r²SCAN relaxation (4 atoms, 2,496 k-points, 5 steps): 12 s on 16 vCPUs (Intel Xeon).", "HSEsol relaxation (4 atoms, 256 k-points, 7 steps): 7.6 min on 16 vCPUs (AMD EPYC).", "Together these used 2.2 vCPU-hours."]}}